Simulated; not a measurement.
{"formula": "CaPd7Ge2", "space_group": "I4/mmm", "property": "Bader charges", "method": {"name": "r²SCAN, with Bader's analysis of the density", "program": "our DFT code", "known_error": "In our tests on over 100 crystals, our DFT code's and VASP's mean charges of an element differed by 0.01 e in the median, and by about 0.3 e at most, in perchlorates, where our DFT code's match a calculation with all the electrons."}, "notes": ["Sites are numbered by element in the order of the structure's list, and are given only where an element's atoms differ by 0.05 e or more.", "A Bader charge is not an oxidation state: in a salt it's usually smaller, and in an alloy it also counts how the atoms share the space.", "Our own script averages the atoms' charges, and gives any maximum of the density on a bond between two like atoms of a non-metal or metalloid to those atoms.", "Electrons between the atoms, as in an electride, count as an atom's unless the density has a maximum there."], "structure": {"cell": {"a": 4.058, "c": 20.257}, "sites": [["Ca", "2a", 0, 0, 0], ["Pd", "2b", 0, 0, 0.5], ["Pd", "4d", 0, 0.5, 0.25], ["Pd", "8g", 0, 0.5, 0.1054], ["Ge", "4e", 0, 0, 0.3257]], "relaxed_in": "r²SCAN", "starting_structure": "a calculated one from the Alexandria database"}, "values": {"mean_charges_e": {"Ca": 1.34, "Pd": -0.34, "Ge": 0.52}, "charges_of_unlike_sites_e": {"Pd1": -0.52, "Pd2": -0.2, "Pd3": -0.36}, "mean_basin_volumes_Å3": {"Ca": 11.5, "Pd": 18.5, "Ge": 12.8}}, "ground_state": {"method": "r²SCAN", "program": "our DFT code", "energy_above_hull_meV_per_atom": 49, "magnetic_order": "none"}, "run_times": {"this_property": ["Our DFT code, r²SCAN single point with Bader charges (10 atoms, 576 k-points): 25 s on 4 vCPUs (AMD EPYC)."]}}